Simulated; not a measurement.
{"formula": "Pd2Cu13", "space_group": "P-1", "property": "electric field gradients and quadrupole couplings", "method": {"name": "r²SCAN", "program": "our DFT code", "known_error": "In our tests on 74 crystals, 83 quadrupole couplings of various elements lay typically 10% from the measured ones, and within 25% four times in five, though small ones can be far off."}, "notes": ["The gradients are for atoms at rest. Vzz is the tensor's principal value of largest size. A coupling is the size of eQVzz/h, for the isotope's tabulated quadrupole moment Q (Stone, IAEA, INDC(NDS)-0833, 2021). A site's number counts its element's sites in the structure's order.", "The gradient at Pd is what is left of large parts that cancel. In our repeats of gradients over 0.3 × 10²¹ V/m² that passed our other checks, our DFT code's and VASP's sizes differed by over a quarter at 3 of 36 sites of Pd and 12 of 55 of Pt."], "caution": "Some of these results are doubtful; see the notes after them.", "values": {"sites": {"Pd": {"Vzz_1e21_V_per_m2": -1.2, "asymmetry": 0.96, "isotope": "105Pd", "quadrupole_coupling_size_MHz": 19.1, "highest_NQR_line_MHz": 5.1}, "Cu1": {"Vzz_1e21_V_per_m2": -1.99, "asymmetry": 0.13, "Vzz_axis": "towards a neighbouring Pd", "isotope": "63Cu", "quadrupole_coupling_size_MHz": 10.6, "highest_NQR_line_MHz": 5.31}, "Cu2": {"Vzz_1e21_V_per_m2": -1.33, "asymmetry": 0.47, "Vzz_axis": "at 87° to its shortest bond (to Cu)", "isotope": "63Cu", "quadrupole_coupling_size_MHz": 7.1, "highest_NQR_line_MHz": 3.68}, "Cu3": {"Vzz_1e21_V_per_m2": -1.07, "asymmetry": 0.36, "Vzz_axis": "at 27° to its shortest bond (to Cu)", "isotope": "63Cu", "quadrupole_coupling_size_MHz": 5.69, "highest_NQR_line_MHz": 2.91}, "Cu4": {"Vzz_1e21_V_per_m2": -0.73, "asymmetry": 0.36, "Vzz_axis": "along its bonds to Cu and Pd", "isotope": "63Cu", "quadrupole_coupling_size_MHz": 3.88, "highest_NQR_line_MHz": 1.98}, "Cu5": {"Vzz_1e21_V_per_m2": 0.77, "asymmetry": 0.98, "isotope": "63Cu", "quadrupole_coupling_size_MHz": 4.09, "highest_NQR_line_MHz": 2.35}, "Cu6": {"Vzz_1e21_V_per_m2": -1.43, "asymmetry": 0.63, "Vzz_axis": "at 84° to its shortest bond (to Cu)", "isotope": "63Cu", "quadrupole_coupling_size_MHz": 7.58, "highest_NQR_line_MHz": 4.03}, "Cu7": {"Vzz_1e21_V_per_m2": -1.38, "asymmetry": 0.56, "Vzz_axis": "along its bonds to Cu and Pd", "isotope": "63Cu", "quadrupole_coupling_size_MHz": 7.34, "highest_NQR_line_MHz": 3.85}}}, "structure": {"cell": {"a": 5.704, "b": 5.77, "c": 6.292, "alpha": 68.3, "beta": 68.92, "gamma": 84.28}, "sites": [["Pd", "2i", 0.1392, 0.4666, 0.7917], ["Cu", "1a", 0, 0, 0], ["Cu", "2i", 0.0689, 0.7422, 0.3967], ["Cu", "2i", 0.2025, 0.1944, 0.2023], ["Cu", "2i", 0.2687, 0.9395, 0.5997], ["Cu", "2i", 0.3398, 0.6715, 0.0002], ["Cu", "2i", 0.3956, 0.3962, 0.3947], ["Cu", "2i", 0.4722, 0.1298, 0.7972]], "relaxed_in": "r²SCAN", "starting_structure": "a calculated one from the Alexandria database"}, "ground_state": {"method": "r²SCAN", "program": "our DFT code", "energy_above_hull_meV_per_atom": 13, "magnetic_order": "none"}, "notes_on_the_results": {"notes": ["At Cu3, a coarser mesh of k-points changes the gradient by 5%.", "At Cu4, a coarser mesh of k-points changes the gradient by 9%.", "At Cu5, a coarser mesh of k-points changes the gradient by 9%.", "By Löwdin's projections, Cu1's d orbitals hold 9.80 electrons, and dxy + dx²−y² − (dxz + dyz)/2 − dz² is +0.01, with z along the axis of Vzz; Cu6's d orbitals hold 9.80 electrons, and dxy + dx²−y² − (dxz + dyz)/2 − dz² is 0.00, with z along the axis of Vzz; Cu7's d orbitals hold 9.80 electrons, and dxy + dx²−y² − (dxz + dyz)/2 − dz² is 0.00, with z along the axis of Vzz. These counts move charge from anions to cations, so they compare only between sites with like neighbours, and to about 0.03 electron. A positive imbalance makes Vzz more positive, but uneven p orbitals, which aren't counted, often outweigh it.", "At Pd, a coarser mesh of k-points may change the gradient by up to a quarter, or by 0.04 × 10²¹ V/m² where it is small.", "Where the asymmetry is near 1, Vzz's sign and axis say little."]}, "run_times": {"this_property": ["Our DFT code, r²SCAN single point with electric field gradients, 2 runs (15 atoms): 78 s (567 k-points) and 2.3 min (1,089 k-points) on 16 vCPUs (Intel Xeon).", "Our DFT code, r²SCAN single point (15 atoms, 567 k-points): 1.7 min on 16 vCPUs (Intel Xeon).", "Together these used 85 vCPU-minutes."]}}